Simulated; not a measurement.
{"subject": "A step of wet etching: the Si–O bond of Si(OH)–O at a corner of the cube Si₈O₁₂, whose other corners bear H, attacked in water by HF₂⁻, with 3 further water molecules", "context": "The cluster is a free molecule that stands for one site of SiO₂, with no lattice to hold it. The etchant is met in buffered and dilute HF. Clusters and etchants are crossed systematically, so this needn't be a workable etch, and one step's rate isn't a film's etch rate.", "cluster_smiles": "O[Si:1]12O[SiH]3O[SiH]4O[SiH]5O[SiH](O3)O[SiH](O[SiH](O5)O[SiH](O4)O1)[O:2]2", "etchant_smiles": "[F-:3].F", "numbered_atoms": "1 is the centre, 2 leaves it, and 3 or an atom like it attacks. Protons on N, O, S and halogens are free to move, so the names are of the starting forms.", "total_charge": -1, "method": {"search": "A learned potential (OrbMol-v2), with a correction for the solvent that we fitted to DFT, searched at random for the complexes, intermediates and saddles, with protons passing directly or by way of the other molecules. It kept only paths on which the named etchant breaks the named bond, though a water may bind the centre too, and which leave the cluster's other bonds whole. So an attack by another of the molecules, on another bond or on a capping group may be faster. Most of that search ran on a quicker network that we taught to copy the potential, which then refined the lowest. All structures are closed shells, so no path by way of radicals, or of the solid's own electrons and holes, was searched.", "structures_and_vibrations": "B3LYP-D4 in PySCF, in a C-PCM continuum of water with SMD's radii (but at least 2 Å for metals), then converged the lowest candidates, followed each saddle downhill to both its ends by relaxations in short steps, and gave the vibrations, by differences of its forces. Its basis is def2-SVP on H to F, and def2-TZVP on heavier atoms without the main groups' f functions, with diffuse functions on N, chalcogens and halogens. Every structure, vibration and energy here is from DFT or beyond. ", "energies": "Final energies are single points by PySCF, in the def2-TZVPD basis with density fitting, in SMD's continuum of water at 25 °C, with SMD18's radii for Br and I and at least 2 Å for each metal. Elements past Kr have def2's scalar-relativistic core potentials, and there is no other relativity, no spin–orbit coupling and no counterpoise correction. The second continuum is C-PCM, with 1.2 times the van der Waals radii (1.32 Å for H, and at least 2.4 Å for metals) and no surface tensions. The values in a vacuum are on the same structures. There most ions with two or more negative charges don't bind their last electrons, which only the basis holds in.", "charges_and_bond_orders": "Charges, Wiberg's bond orders (both in intrinsic atomic orbitals) and frontier levels are ωB97M-V's in SMD. Atoms are numbered by their lines in that point's own structure, and angles are in degrees.", "free_energies": "A free energy adds to each method's energy the zero-point and thermal terms of a rigid rotor and harmonic oscillator, with Grimme's free-rotor entropy for soft modes, at 1 mol/L. Each state is the lowest arrangement that was found for it, with no symmetry number or entropy of conformers, so values are for one bond. Changes of conformer and of hydrogen bonds, the moves of protons away from an intermediate's centre or within the reactants' and products' complexes, and a metal's uptake of water are all taken to be fast.", "barriers_and_rates": "The barrier is the largest rise in free energy along the path, from the separate reactants, their complex, or any intermediate that is reached before that rise's top. B3LYP-D4, with estimated thermal terms, judges which minima off the path are so reached. But where such a minimum seemed deep enough to raise the barrier, and its way in lay within about 30 kJ/mol of that top, ωB97M-V at 25 °C settles it for all methods. Every method's barrier is along the path that is lowest by ωB97M-V, which needn't be its own lowest. Rates are Eyring's, with no tunnelling or recrossing. The continuum is that of pure water at 25 °C at every temperature, which is a rough stand-in for a hot or concentrated bath, and its own entropy is counted in the energy. Bringing molecules together costs a gas's entropy here, so a barrier from the separate reactants probably grows too fast with temperature, by roughly 15 kJ/mol in 100 K, and these rates give no reliable activation energy."}, "known_errors": "These calculations missed their check against measurements, in every method. On 31 measured rates of molecules in water, ωB97M-V's barriers are 13 kJ/mol (17%) off on average, which is over a hundredfold in rate. It orders 49 of 53 clearly different pairs of molecules' rates rightly, but its differences are about as far off as the measured ones are large. Against 19 etch rates of Si, Ge and their compounds, each taken as one site's barrier, it's 27 kJ/mol (30%) off, and orders only 16 of 21 clear pairs rightly, so it doesn't predict selectivities. Its 22 activation energies are 30 kJ/mol (51%) too low on average. No molecule tested an oxidation, fluoride's attack on Si, or any bond of Si or Ge but Si–O, and nothing tested HfO₂, ZrO₂, a low-k film or any III–V compound but AlN. For Si–O bonds, ωB97M-V's barriers are 13 kJ/mol (19%) too high on average for four methylsiloxanes with H₃O⁺ and OH⁻, but 30 (30%) too low against six etch rates of silica. In our own tests, three new searches in place of the one, with an earlier and less thorough way of following them up, moved 102 barriers by 4 kJ/mol (6%) on average, 13 of them by over 10, and by at most 26. Converging and vibrating the structures again in a triple-zeta basis on every atom moved 21 smaller cases' barriers by 1.2 kJ/mol (1.4%) on average, and by at most 4. The forces leave out the grid's response. Adding it, on a finer grid, moved 34 structures' free energies by 0.3 kJ/mol on average (0.4% of a typical barrier), and by at most 3.", "separate_reactants": {"about": "The zero of every level is the cluster alone at 1 mol/L, and the etchant together with its waters at 1 mol/L, each in the continuum. The etchant's waters are arranged as in a further search, for forms with fewer hydrogen bonds, whose softer vibrations lower the free energy. ", "cluster": {"centre": "Si2", "centre's_charge": 1.97, "centre's_neighbours": [{"atoms": "Si2–O21", "group": "O(Si), which leaves", "length_ang": 1.622, "bond_order": 0.72, "charge": -1.01, "hydrogen_bonds_accepted": 0}, {"atoms": "Si2–O1", "group": "OH", "length_ang": 1.62, "bond_order": 0.79, "charge": -0.9, "hydrogen_bonds_accepted": 0, "angle_from_the_leaving_atom": 106}, {"atoms": "Si2–O3", "group": "O(Si)", "length_ang": 1.626, "bond_order": 0.71, "charge": -1.01, "hydrogen_bonds_accepted": 0, "angle_from_the_leaving_atom": 110}, {"atoms": "Si2–O20", "group": "O(Si)", "length_ang": 1.626, "bond_order": 0.71, "charge": -1.01, "hydrogen_bonds_accepted": 0, "angle_from_the_leaving_atom": 110}], "highest_filled_eV": -11.339, "lowest_empty_eV": 0.742}, "etchant_with_its_waters": {"molecules": "HF₂⁻ + 3 H₂O", "highest_filled_eV": -11.33, "imaginary_modes_counted_as_real_per_cm": ["52i"]}}, "mechanism": "associative: the centre takes a new group, and the bond breaks afterwards", "lowest_path_found": [{"point": "the reactants' complex", "molecules": "Si₈H₈O₁₃ + HF₂⁻ + 3 H₂O", "free_energy_at_25_C_kJ_per_mol": {"ωB97M-V": 26.7, "PBE0-D3(BJ)": 22.0, "r²SCAN-D4": 16.2, "LC-ωPBE-D3(BJ)": 29.6, "ωB97M-V in C-PCM": 20.7}, "energy_without_thermal_terms_by_ωB97M-V_kJ_per_mol": -45.5, "centre": "Si2", "centre's_charge": 1.95, "centre's_neighbours": [{"atoms": "Si2–O21", "group": "O(Si), which leaves", "length_ang": 1.631, "bond_order": 0.7, "charge": -1.01, "hydrogen_bonds_accepted": 0}, {"atoms": "Si2–O1", "group": "OH", "length_ang": 1.608, "bond_order": 0.83, "charge": -0.94, "hydrogen_bonds_accepted": 0, "angle_from_the_leaving_atom": 111}, {"atoms": "Si2–O3", "group": "O(Si)", "length_ang": 1.628, "bond_order": 0.71, "charge": -1.01, "hydrogen_bonds_accepted": 0, "angle_from_the_leaving_atom": 109}, {"atoms": "Si2–O20", "group": "O(Si)", "length_ang": 1.631, "bond_order": 0.7, "charge": -1.01, "hydrogen_bonds_accepted": 0, "angle_from_the_leaving_atom": 108}]}, {"point": "saddle 1", "what": "Between the two ends of its descents, Si2–F23 forms.", "unstable_mode_per_cm": "171i", "that_mode_mostly_changes": ["Si2–F23"], "free_energy_at_25_C_kJ_per_mol": {"ωB97M-V": 61.6, "PBE0-D3(BJ)": 63.6, "r²SCAN-D4": 54.0, "LC-ωPBE-D3(BJ)": 67.1, "ωB97M-V in C-PCM": 58.5}, "energy_without_thermal_terms_by_ωB97M-V_kJ_per_mol": -19.9, "centre": "Si2", "centre's_charge": 1.92, "centre's_neighbours": [{"atoms": "Si2–O21", "group": "O(Si), which leaves", "length_ang": 1.635, "bond_order": 0.68, "charge": -1.0, "hydrogen_bonds_accepted": 0}, {"atoms": "Si2–O1", "group": "OH", "length_ang": 1.64, "bond_order": 0.77, "charge": -0.9, "hydrogen_bonds_accepted": 0, "angle_from_the_leaving_atom": 119}, {"atoms": "Si2–O3", "group": "O(Si)", "length_ang": 1.677, "bond_order": 0.62, "charge": -1.02, "hydrogen_bonds_accepted": 0, "angle_from_the_leaving_atom": 100}, {"atoms": "Si2–O20", "group": "O(Si)", "length_ang": 1.638, "bond_order": 0.68, "charge": -1.0, "hydrogen_bonds_accepted": 0, "angle_from_the_leaving_atom": 115}, {"atoms": "Si2–F23", "group": "F", "length_ang": 2.205, "bond_order": 0.21, "charge": -0.65, "hydrogen_bonds_accepted": 2, "angle_from_the_leaving_atom": 82}], "other_imaginary_modes_counted_as_real_per_cm": ["44i"]}, {"point": "intermediate 1", "what": "an adduct", "molecules": "Si₈H₈O₁₃F⁻ + HF + 3 H₂O", "free_energy_at_25_C_kJ_per_mol": {"ωB97M-V": 44.8, "PBE0-D3(BJ)": 47.9, "r²SCAN-D4": 37.3, "LC-ωPBE-D3(BJ)": 51.2, "ωB97M-V in C-PCM": 44.6}, "energy_without_thermal_terms_by_ωB97M-V_kJ_per_mol": -39.5, "centre": "Si2", "centre's_charge": 1.91, "centre's_neighbours": [{"atoms": "Si2–O21", "group": "O(Si), which leaves", "length_ang": 1.679, "bond_order": 0.63, "charge": -1.0, "hydrogen_bonds_accepted": 1}, {"atoms": "Si2–O1", "group": "OH", "length_ang": 1.681, "bond_order": 0.69, "charge": -0.87, "hydrogen_bonds_accepted": 1, "angle_from_the_leaving_atom": 119}, {"atoms": "Si2–O3", "group": "O(Si)", "length_ang": 1.66, "bond_order": 0.66, "charge": -1.0, "hydrogen_bonds_accepted": 0, "angle_from_the_leaving_atom": 120}, {"atoms": "Si2–O20", "group": "O(Si)", "length_ang": 1.749, "bond_order": 0.55, "charge": -1.03, "hydrogen_bonds_accepted": 0, "angle_from_the_leaving_atom": 92}, {"atoms": "Si2–F22", "group": "F", "length_ang": 1.748, "bond_order": 0.46, "charge": -0.62, "hydrogen_bonds_accepted": 1, "angle_from_the_leaving_atom": 89}]}, {"point": "saddle 2", "what": "Between the two ends of its descents, Si2–O21 breaks and H35 moves from F23 to O21.", "unstable_mode_per_cm": "159i", "that_mode_mostly_changes": ["F23–H35", "O21–H35", "Si2–O21"], "free_energy_at_25_C_kJ_per_mol": {"ωB97M-V": 61.1, "PBE0-D3(BJ)": 66.2, "r²SCAN-D4": 52.0, "LC-ωPBE-D3(BJ)": 69.1, "ωB97M-V in C-PCM": 59.1}, "energy_without_thermal_terms_by_ωB97M-V_kJ_per_mol": -19.7, "centre": "Si2", "centre's_charge": 1.93, "centre's_neighbours": [{"atoms": "Si2–O21", "group": "OH(Si), which leaves", "length_ang": 2.028, "bond_order": 0.33, "charge": -0.91, "hydrogen_bonds_accepted": 0}, {"atoms": "Si2–O1", "group": "OH", "length_ang": 1.645, "bond_order": 0.76, "charge": -0.88, "hydrogen_bonds_accepted": 1, "angle_from_the_leaving_atom": 87}, {"atoms": "Si2–O3", "group": "O(Si)", "length_ang": 1.637, "bond_order": 0.68, "charge": -1.01, "hydrogen_bonds_accepted": 0, "angle_from_the_leaving_atom": 86}, {"atoms": "Si2–O20", "group": "O(Si)", "length_ang": 1.654, "bond_order": 0.66, "charge": -1.0, "hydrogen_bonds_accepted": 1, "angle_from_the_leaving_atom": 86}, {"atoms": "Si2–F22", "group": "F", "length_ang": 1.676, "bond_order": 0.53, "charge": -0.63, "hydrogen_bonds_accepted": 0, "angle_from_the_leaving_atom": 179}], "other_changing_bonds": [{"atoms": "O21–H35", "length_ang": 1.14, "bond_order": 0.48}, {"atoms": "F23–H35", "length_ang": 1.212, "bond_order": 0.34}]}, {"point": "the products' complex", "molecules": "Si₈H₉O₁₃F + F⁻ + 3 H₂O", "free_energy_at_25_C_kJ_per_mol": {"ωB97M-V": 18.3, "PBE0-D3(BJ)": 15.9, "r²SCAN-D4": 7.4, "LC-ωPBE-D3(BJ)": 23.7, "ωB97M-V in C-PCM": 20.0}, "energy_without_thermal_terms_by_ωB97M-V_kJ_per_mol": -54.7, "centre": "Si2", "centre's_charge": 2.0, "centre's_neighbours": [{"atoms": "Si2–O21", "group": "OH(Si), which leaves", "length_ang": 4.068, "bond_order": 0, "charge": -0.92, "hydrogen_bonds_accepted": 1}, {"atoms": "Si2–O1", "group": "OH", "length_ang": 1.6, "bond_order": 0.83, "charge": -0.93, "hydrogen_bonds_accepted": 1}, {"atoms": "Si2–O3", "group": "O(Si)", "length_ang": 1.619, "bond_order": 0.73, "charge": -1.01, "hydrogen_bonds_accepted": 0}, {"atoms": "Si2–O20", "group": "O(Si)", "length_ang": 1.618, "bond_order": 0.71, "charge": -1.01, "hydrogen_bonds_accepted": 0}, {"atoms": "Si2–F22", "group": "F", "length_ang": 1.608, "bond_order": 0.63, "charge": -0.58, "hydrogen_bonds_accepted": 0}], "imaginary_modes_counted_as_real_per_cm": ["85i"]}], "barrier": {"at_25_C_kJ_per_mol": {"ωB97M-V": 61.6, "PBE0-D3(BJ)": 66.2, "r²SCAN-D4": 54.0, "LC-ωPBE-D3(BJ)": 69.1, "ωB97M-V in C-PCM": 59.1}, "range_over_the_methods_kJ_per_mol": 15.1, "that_range_as_percent_of_ωB97M-V's_barrier": 24, "by_ωB97M-V_it_runs": "from the separate reactants to saddle 1", "its_parts_by_ωB97M-V_kJ_per_mol": {"energy_in_a_vacuum": -86.7, "the_continuum": 66.8, "zero_point_energy": 14.7, "thermal_enthalpy": -6.2, "minus_T_times_entropy": 73.0}, "the_same_rise_by_the_structures'_B3LYP-D4_kJ_per_mol": 60.5}, "rates": [{"celsius": 25, "barrier_by_ωB97M-V_kJ_per_mol": 61.6, "log10_of_the_rate_per_second_with_1_mol_per_L_of_etchant": {"ωB97M-V": 2.0, "PBE0-D3(BJ)": 1.2, "r²SCAN-D4": 3.3, "LC-ωPBE-D3(BJ)": 0.7, "ωB97M-V in C-PCM": 2.4}, "log10_of_the_dilute_rate_constant_from_the_separate_reactants_by_ωB97M-V_L_per_mol_s": 2.0}, {"celsius": 80, "barrier_by_ωB97M-V_kJ_per_mol": 74.9, "log10_of_the_rate_per_second_with_1_mol_per_L_of_etchant": {"ωB97M-V": 1.8, "PBE0-D3(BJ)": 1.1, "r²SCAN-D4": 2.9, "LC-ωPBE-D3(BJ)": 0.7, "ωB97M-V in C-PCM": 2.2}}], "net_reaction": {"about": "That bond's reaction with the neutral reagent, between separate molecules in the continuum with no explicit water, each at 1 mol/L but for water, which is pure. Against eight measured equilibria, ωB97M-V's net reactions are 28 kJ/mol (109%) too favourable for the four in which HF replaces a borate's OH, and 6 (47%) off on average for the rest. Against the NBS tables (Wagman et al., J. Phys. Chem. Ref. Data 11, Suppl. 2, 1982), ωB97M-V in SMD hydrates a lone HF 14 kJ/mol (43%) too weakly, and a water 4 kJ/mol (16%) too strongly, which by itself makes the side with HF too high.", "smiles": "F + O[Si]12O[SiH]3O[SiH]4O[SiH]5O[SiH](O3)O[SiH](O[SiH](O5)O[SiH](O4)O1)O2 >> O[SiH]1O[SiH]2O[SiH]3O[SiH](O1)O[SiH]1O[SiH](O3)O[SiH](O2)O[Si](O)(F)O1", "free_energy_at_25_C_kJ_per_mol": {"ωB97M-V": -8.3, "PBE0-D3(BJ)": -9.8, "r²SCAN-D4": -15.9, "LC-ωPBE-D3(BJ)": -4.6, "ωB97M-V in C-PCM": -6.9}, "energy_without_thermal_terms_by_ωB97M-V_kJ_per_mol": -45.8}, "starts_in_the_search": 11536, "series": ["SiOH with three bridges to a siloxane cage, in which what changes is the cage", "Si(OH)–O at a corner of the cube Si₈O₁₂, whose other corners bear H with each etchant"], "structures_ang": {"the separate cluster": ["O -2.585 -3.057 -1.117", "Si -1.547 -1.897 -0.668", "O -1.271 -1.941 0.934", "Si -0.601 -1.269 2.260", "O 1.021 -1.266 2.093", "Si 2.337 -0.847 1.224", "O 2.424 0.780 1.140", "Si 1.728 2.200 0.742", "O 0.303 2.332 1.523", "Si -1.209 1.779 1.781", "O -1.126 0.269 2.392", "O -2.009 1.737 0.360", "Si -2.156 1.140 -1.150", "O -0.839 1.555 -2.018", "Si 0.783 1.553 -2.188", "O 1.457 2.229 -0.866", "O 1.303 0.013 -2.320", "Si 1.389 -1.495 -1.704", "O 2.191 -1.449 -0.285", "O -0.125 -2.044 -1.441", "O -2.243 -0.487 -1.066", "H -2.368 -3.989 -0.963", "H -0.978 -2.028 3.448", "H 3.540 -1.378 1.857", "H 2.606 3.305 1.117", "H -1.906 2.657 2.717", "H -3.359 1.670 -1.784", "H 1.159 2.307 -3.380", "H 2.081 -2.377 -2.639"], "the reactants' complex": ["O -2.654 -1.772 1.053", "Si -1.764 -0.584 0.436", "O -2.772 0.585 -0.083", "Si -3.002 2.065 -0.721", "O -2.227 3.172 0.193", "Si -0.838 3.755 0.817", "O 0.204 4.070 -0.398", "Si 1.077 3.564 -1.680", "O 0.064 2.951 -2.802", "Si -1.094 1.873 -3.203", "O -2.385 2.097 -2.231", "O -0.521 0.365 -2.995", "Si 0.159 -0.780 -2.044", "O 1.555 -0.184 -1.443", "Si 2.322 0.923 -0.529", "O 2.112 2.399 -1.199", "O 1.681 0.939 0.969", "Si 0.403 1.117 1.964", "O -0.183 2.633 1.803", "O -0.756 0.054 1.548", "O -0.859 -1.107 -0.816", "F 1.754 -3.468 -0.848", "F -0.146 -4.666 -0.446", "O 0.778 -2.527 3.159", "O 2.717 -2.218 1.263", "O -1.250 -3.823 1.835", "H -2.158 -2.595 1.374", "H -4.429 2.374 -0.764", "H -1.107 4.978 1.568", "H 1.822 4.686 -2.244", "H -1.488 2.072 -4.596", "H 0.406 -1.969 -2.848", "H 3.748 0.619 -0.463", "H 0.815 0.900 3.348", "H 0.794 -4.065 -0.652", "H 1.508 -2.415 2.498", "H 1.166 -3.054 3.874", "H 2.375 -2.680 0.456", "H 3.519 -2.704 1.507", "H -0.841 -4.173 1.007", "H -0.505 -3.406 2.334"], "saddle 1": ["O -3.293 1.513 0.016", "Si -1.796 0.918 -0.294", "O -1.370 2.078 -1.427", "Si -0.268 2.653 -2.445", "O 0.110 1.533 -3.582", "Si 0.752 0.092 -3.975", "O 2.307 0.033 -3.477", "Si 3.319 0.042 -2.198", "O 3.286 1.518 -1.505", "Si 2.394 2.651 -0.735", "O 1.112 3.044 -1.654", "O 1.882 2.037 0.686", "Si 0.880 0.960 1.403", "O 1.433 -0.548 1.091", "Si 1.763 -1.679 -0.035", "O 2.819 -1.071 -1.117", "O 0.381 -2.089 -0.803", "Si -0.787 -1.625 -1.857", "O -0.078 -1.098 -3.229", "O -1.663 -0.442 -1.197", "O -0.607 1.133 0.808", "F -3.720 -0.302 5.199", "F -2.526 -0.507 1.222", "O -1.892 0.057 3.667", "O -1.466 -2.857 1.636", "O -0.002 -1.947 3.758", "H -3.757 0.967 0.670", "H -0.771 3.848 -3.123", "H 0.700 -0.102 -5.423", "H 4.676 -0.266 -2.640", "H 3.220 3.831 -0.493", "H 0.905 1.191 2.845", "H 2.331 -2.861 0.608", "H -1.629 -2.779 -2.167", "H -2.167 -0.104 2.719", "H -2.946 -0.164 4.545", "H 0.856 -1.647 3.422", "H -1.874 -1.978 1.408", "H -0.899 -3.077 0.882", "H -0.448 -2.358 2.974", "H -1.167 -0.599 3.817"], "intermediate 1": ["O 2.929 1.094 -0.066", "Si 1.273 0.888 -0.265", "O 0.257 2.193 -0.402", "Si -1.121 2.942 -0.738", "O -1.945 3.221 0.653", "Si -2.412 2.493 2.037", "O -3.631 1.456 1.697", "Si -4.105 0.103 0.923", "O -3.750 0.234 -0.662", "Si -2.736 0.537 -1.904", "O -2.058 2.003 -1.702", "O -1.567 -0.598 -1.930", "Si -0.528 -1.549 -1.102", "O -1.332 -2.252 0.140", "Si -1.851 -1.913 1.654", "O -3.308 -1.177 1.546", "O -0.797 -0.923 2.388", "Si -0.015 0.504 2.617", "O -1.168 1.674 2.683", "O 1.060 0.794 1.469", "O 0.672 -0.665 -0.477", "F 1.568 0.974 -1.986", "F 4.586 -2.623 0.116", "O 2.773 -0.983 -3.385", "O 2.098 -2.475 1.351", "O 4.519 -0.718 -1.320", "H 3.995 -0.015 -0.854", "H -0.895 4.225 -1.405", "H -2.894 3.503 2.978", "H -5.544 -0.085 1.096", "H -3.478 0.509 -3.162", "H -0.024 -2.597 -1.991", "H -1.998 -3.155 2.410", "H 0.638 0.452 3.930", "H 2.220 -0.299 -2.945", "H 2.244 -1.794 -3.357", "H 3.178 1.111 0.870", "H 2.978 -2.558 0.934", "H 1.636 -1.812 0.809", "H 4.559 -1.791 -0.523", "H 3.972 -0.928 -2.122"], "saddle 2": ["O -2.018 -1.382 1.852", "Si -1.033 -0.187 1.294", "O 0.360 0.195 2.066", "Si 1.387 1.288 2.665", "O 1.094 2.752 1.998", "Si 0.907 3.544 0.584", "O 2.222 3.297 -0.347", "Si 3.264 2.362 -1.181", "O 3.888 1.230 -0.187", "Si 3.636 0.103 0.967", "O 2.896 0.811 2.240", "O 2.677 -1.073 0.378", "Si 1.421 -1.630 -0.500", "O 1.254 -0.671 -1.804", "Si 1.181 0.661 -2.730", "O 2.461 1.618 -2.392", "O -0.192 1.477 -2.379", "Si -1.129 1.806 -1.077", "O -0.409 2.961 -0.180", "O -1.247 0.424 -0.227", "O 0.040 -1.650 0.386", "F -1.949 1.000 2.041", "F -1.068 -3.674 0.804", "O -2.061 -1.572 -2.289", "O -3.296 -3.554 -0.759", "O -4.615 -1.629 0.837", "H -3.854 -2.939 -0.233", "H 1.306 1.397 4.120", "H 0.739 4.972 0.841", "H 4.337 3.181 -1.736", "H 4.918 -0.455 1.391", "H 1.704 -3.002 -0.930", "H 1.198 0.310 -4.148", "H -2.436 2.278 -1.530", "H -0.439 -2.674 0.536", "H -1.797 -2.314 1.643", "H -1.726 -1.004 -1.575", "H -2.508 -3.702 -0.192", "H -2.518 -2.302 -1.812", "H -3.755 -1.407 1.257", "H -4.840 -0.849 0.307"], "the products' complex": ["O -2.224 -0.890 2.173", "Si -1.621 0.534 1.761", "O -0.168 0.827 2.412", "Si 1.235 1.659 2.312", "O 1.017 2.939 1.325", "Si 0.847 3.557 -0.174", "O 2.096 3.065 -1.099", "Si 2.811 1.825 -1.884", "O 3.312 0.722 -0.791", "Si 2.897 -0.242 0.462", "O 2.384 0.683 1.701", "O 1.673 -1.205 -0.003", "Si 0.934 -2.147 -1.116", "O 0.694 -1.280 -2.483", "Si 0.417 0.191 -3.120", "O 1.725 1.138 -2.886", "O -0.872 0.867 -2.382", "Si -1.503 1.725 -1.155", "O -0.545 3.002 -0.821", "O -1.565 0.762 0.160", "O -0.516 -2.618 -0.562", "F -2.637 1.631 2.352", "F -0.896 -2.941 1.881", "O -2.898 -2.014 -1.817", "O 1.339 -2.503 3.258", "O -4.461 -1.489 0.443", "H 0.508 -2.653 2.745", "H 1.635 2.115 3.640", "H 0.819 5.015 -0.110", "H 3.953 2.319 -2.648", "H 4.065 -1.012 0.886", "H 1.800 -3.285 -1.454", "H 0.154 0.066 -4.551", "H -2.836 2.195 -1.524", "H -0.663 -2.785 0.432", "H -1.674 -1.756 2.075", "H -2.744 -1.236 -2.373", "H -2.025 -2.205 -1.401", "H 1.253 -1.603 3.603", "H -3.773 -1.322 1.116", "H -3.946 -1.650 -0.380"]}, "run_times": ["search by a learned potential (OrbMol-v2) plus a model of solvation (41 atoms): 1,117 s on 32 vCPUs (AMD EPYC).", "convergence of saddles, with the descents to their ends, by B3LYP-D4 in C-PCM water, in PySCF, 4 runs (41 atoms): 3,383 to 5,319 s each on 32 vCPUs (AMD EPYC).", "relaxation of the lowest candidates by B3LYP-D4 in C-PCM water, in PySCF, 6 runs (29 to 41 atoms): 501 to 2,379 s each on 32 vCPUs (AMD EPYC, Intel Xeon).", "vibrations by B3LYP-D4 in C-PCM water, in PySCF, 24 runs (29 to 41 atoms): 735 to 2,219 s each on 32 vCPUs (AMD EPYC, Intel Xeon).", "def2-TZVPD single points in PySCF, in four functionals in SMD water, and in ωB97M-V also in C-PCM and a vacuum, 7 runs (41 atoms): 1,118 to 1,616 s each on 32 vCPUs (AMD EPYC, Intel Xeon).", "search by a learned potential (OrbMol-v2) plus a model of solvation, 4 runs (12 to 31 atoms): 138 to 826 s each on 16 vCPUs (AMD EPYC).", "relaxation of the lowest candidates by B3LYP-D4 in C-PCM water, in PySCF, 5 runs (2 to 12 atoms): 12 to 130 s each on 4 vCPUs (AMD EPYC, Intel Xeon).", "vibrations by B3LYP-D4 in C-PCM water, in PySCF, 4 runs (2 to 12 atoms): 7 to 189 s each on 4 vCPUs (AMD EPYC, Intel Xeon).", "def2-TZVPD single points in PySCF, in four functionals in SMD water, and in ωB97M-V also in C-PCM and a vacuum, 3 runs (2 to 12 atoms): 11 to 122 s each on 4 vCPUs (AMD EPYC, Intel Xeon).", "search by a learned potential (OrbMol-v2) plus a model of solvation (2 atoms): 11 s on 4 vCPUs (AMD EPYC).", "def2-TZVPD single points in PySCF, in four functionals in SMD water, and in ωB97M-V also in C-PCM and a vacuum, 2 runs (29 to 31 atoms): 742 to 876 s each on 16 vCPUs (AMD EPYC, Intel Xeon)."]}